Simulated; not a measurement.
{"formula": "Sr2SiO4", "space_group": "P2_1/c", "property": "shifts of the vibrations at Γ with pressure", "method": {"name": "harmonic modes at Γ, from force constants by perturbation theory in r²SCAN, in cells with 2% less and more volume, with the shape and atoms relaxed", "program": "The DFT code, with our own scripts for the modes and their slopes", "known_error": "In our tests on 14 insulators without moments, half of 62 measured slopes, all under 10 cm⁻¹ per GPa, were met within 0.4, and nine in ten within 1.1."}, "notes": ["A Grüneisen parameter is −d ln ν/d ln V, and a slope is that times the frequency over the bulk modulus, both at zero pressure and 0 K.", "In our tests, two codes' Grüneisen parameters differed by up to 0.15 for lines above 170 cm⁻¹, and mostly by up to 0.4 for those from 90 to 150, and none under 90 was compared. For a line near 90 cm⁻¹ that pressure softens fast, they were −5.9 and −4.4.", "Polar modes are taken at their transverse frequencies.", "The cell's angles change too, so the axes' changes needn't add up to the volume's.", "The remaining notes are on the crystal's structure and ground state.", "The gap in r²SCAN is typically 20 to 30% too narrow, by our tests."], "values": {"highest_mode_slope_cm-1_per_GPa": 5.8, "highest_mode_gruneisen_parameter": 0.55, "least_gruneisen_parameter_of_modes_from_50_cm-1": 0.2, "modes": [{"frequency_cm-1": 71, "symmetry": "Bg", "allowed_in": "Raman", "gruneisen_parameter": 1.4, "slope_cm-1_per_GPa": 1.1, "kinetic_energy_and_motion": "Sr 76%, O 21%"}, {"frequency_cm-1": 73, "symmetry": "Au", "allowed_in": "infrared", "gruneisen_parameter": 1.2, "slope_cm-1_per_GPa": 1.0, "kinetic_energy_and_motion": "Sr 67%, O 27%"}, {"frequency_cm-1": 80, "symmetry": "Ag", "allowed_in": "Raman", "gruneisen_parameter": 1.5, "slope_cm-1_per_GPa": 1.3, "kinetic_energy_and_motion": "Sr 62%, O 34%"}, {"frequency_cm-1": 85, "symmetry": "Bu", "allowed_in": "infrared", "gruneisen_parameter": 1.5, "slope_cm-1_per_GPa": 1.4, "kinetic_energy_and_motion": "Sr 65%, O 24%"}, {"frequency_cm-1": 97, "symmetry": "Au", "allowed_in": "infrared", "gruneisen_parameter": 1.2, "slope_cm-1_per_GPa": 1.2, "kinetic_energy_and_motion": "Sr 78%, O 21%"}, {"frequency_cm-1": 102, "symmetry": "Bg", "allowed_in": "Raman", "gruneisen_parameter": 1.9, "slope_cm-1_per_GPa": 2.2, "kinetic_energy_and_motion": "Sr 98%"}, {"frequency_cm-1": 102, "symmetry": "Ag", "allowed_in": "Raman", "gruneisen_parameter": 1.0, "slope_cm-1_per_GPa": 1.1, "kinetic_energy_and_motion": "Sr 82%, O 16%"}, {"frequency_cm-1": 106, "symmetry": "Ag", "allowed_in": "Raman", "gruneisen_parameter": 1.7, "slope_cm-1_per_GPa": 2.0, "kinetic_energy_and_motion": "Sr 77%, O 22%"}, {"frequency_cm-1": 113, "symmetry": "Bu", "allowed_in": "infrared", "gruneisen_parameter": 1.7, "slope_cm-1_per_GPa": 2.1, "kinetic_energy_and_motion": "Sr 50%, O 44%"}, {"frequency_cm-1": 118, "symmetry": "Au", "allowed_in": "infrared", "gruneisen_parameter": 1.7, "slope_cm-1_per_GPa": 2.2, "kinetic_energy_and_motion": "Sr 95%"}, {"frequency_cm-1": 123, "symmetry": "Ag", "allowed_in": "Raman", "gruneisen_parameter": 1.9, "slope_cm-1_per_GPa": 2.6, "kinetic_energy_and_motion": "Sr 91%"}, {"frequency_cm-1": 124, "symmetry": "Bg", "allowed_in": "Raman", "gruneisen_parameter": 1.1, "slope_cm-1_per_GPa": 1.5, "kinetic_energy_and_motion": "Sr 74%, O 18%"}, {"frequency_cm-1": 130, "symmetry": "Ag", "allowed_in": "Raman", "gruneisen_parameter": 1.7, "slope_cm-1_per_GPa": 2.5, "kinetic_energy_and_motion": "Sr 92%"}, {"frequency_cm-1": 132, "symmetry": "Bg", "allowed_in": "Raman", "gruneisen_parameter": 1.0, "slope_cm-1_per_GPa": 1.5, "kinetic_energy_and_motion": "Sr 83%"}, {"frequency_cm-1": 136, "symmetry": "Bu", "allowed_in": "infrared", "gruneisen_parameter": 1.5, "slope_cm-1_per_GPa": 2.2, "kinetic_energy_and_motion": "Sr 89%"}, {"frequency_cm-1": 136, "symmetry": "Au", "allowed_in": "infrared", "gruneisen_parameter": 1.6, "slope_cm-1_per_GPa": 2.4, "kinetic_energy_and_motion": "Sr 68%, O 30%"}, {"frequency_cm-1": 142, "symmetry": "Ag", "allowed_in": "Raman", "gruneisen_parameter": 1.1, "slope_cm-1_per_GPa": 1.6, "kinetic_energy_and_motion": "Sr 72%, O 20%"}, {"frequency_cm-1": 145, "symmetry": "Bu", "allowed_in": "infrared", "gruneisen_parameter": 0.7, "slope_cm-1_per_GPa": 1.2, "kinetic_energy_and_motion": "O 59%, Sr 36%"}, {"frequency_cm-1": 146, "symmetry": "Au", "allowed_in": "infrared", "gruneisen_parameter": 2.2, "slope_cm-1_per_GPa": 3.5, "kinetic_energy_and_motion": "Sr 82%, O 17%"}, {"frequency_cm-1": 146, "symmetry": "Ag", "allowed_in": "Raman", "gruneisen_parameter": 2.8, "slope_cm-1_per_GPa": 4.5, "kinetic_energy_and_motion": "Sr 49%, O 48%"}, {"frequency_cm-1": 159, "symmetry": "Au", "allowed_in": "infrared", "gruneisen_parameter": 1.5, "slope_cm-1_per_GPa": 2.6, "kinetic_energy_and_motion": "Sr 65%, O 30%"}, {"frequency_cm-1": 164, "symmetry": "Bg", "allowed_in": "Raman", "gruneisen_parameter": 1.9, "slope_cm-1_per_GPa": 3.4, "kinetic_energy_and_motion": "Sr 81%"}, {"frequency_cm-1": 167, "symmetry": "Bg", "allowed_in": "Raman", "gruneisen_parameter": 1.9, "slope_cm-1_per_GPa": 3.5, "kinetic_energy_and_motion": "O 51%, Sr 42%"}, {"frequency_cm-1": 169, "symmetry": "Ag", "allowed_in": "Raman", "gruneisen_parameter": 0.2, "slope_cm-1_per_GPa": 0.3, "kinetic_energy_and_motion": "O 84%, Sr 16%; turns SiO₄ groups"}, {"frequency_cm-1": 171, "symmetry": "Bu", "allowed_in": "infrared", "gruneisen_parameter": 2.17, "slope_cm-1_per_GPa": 4.1, "kinetic_energy_and_motion": "O 72%, Sr 25%; turns SiO₄ groups"}, {"frequency_cm-1": 171, "symmetry": "Au", "allowed_in": "infrared", "gruneisen_parameter": 1.95, "slope_cm-1_per_GPa": 3.7, "kinetic_energy_and_motion": "O 74%, Sr 21%; turns SiO₄ groups"}, {"frequency_cm-1": 184, "symmetry": "Bu", "allowed_in": "infrared", "gruneisen_parameter": 1.3, "slope_cm-1_per_GPa": 2.6, "kinetic_energy_and_motion": "O 78%, Sr 19%; turns SiO₄ groups"}, {"frequency_cm-1": 188, "symmetry": "Bg", "allowed_in": "Raman", "gruneisen_parameter": 1.44, "slope_cm-1_per_GPa": 3.0, "kinetic_energy_and_motion": "O 85%; turns SiO₄ groups"}, {"frequency_cm-1": 190, "symmetry": "Bu", "allowed_in": "infrared", "gruneisen_parameter": 2.06, "slope_cm-1_per_GPa": 4.3, "kinetic_energy_and_motion": "Sr 59%, O 38%"}, {"frequency_cm-1": 192, "symmetry": "Ag", "allowed_in": "Raman", "gruneisen_parameter": 1.72, "slope_cm-1_per_GPa": 3.6, "kinetic_energy_and_motion": "O 61%, Sr 24%"}, {"frequency_cm-1": 202, "symmetry": "Bg", "allowed_in": "Raman", "gruneisen_parameter": 1.1, "slope_cm-1_per_GPa": 2.4, "kinetic_energy_and_motion": "Sr 56%, O 39%"}, {"frequency_cm-1": 204, "symmetry": "Bu", "allowed_in": "infrared", "gruneisen_parameter": 1.84, "slope_cm-1_per_GPa": 4.1, "kinetic_energy_and_motion": "O 49%, Sr 43%"}, {"frequency_cm-1": 205, "symmetry": "Bg", "allowed_in": "Raman", "gruneisen_parameter": 1.67, "slope_cm-1_per_GPa": 3.8, "kinetic_energy_and_motion": "O 62%, Sr 32%"}, {"frequency_cm-1": 206, "symmetry": "Ag", "allowed_in": "Raman", "gruneisen_parameter": 1.64, "slope_cm-1_per_GPa": 3.7, "kinetic_energy_and_motion": "O 74%, Si 19%; shifts SiO₄ groups"}, {"frequency_cm-1": 207, "symmetry": "Au", "allowed_in": "infrared", "gruneisen_parameter": 1.84, "slope_cm-1_per_GPa": 4.2, "kinetic_energy_and_motion": "O 68%, Sr 18%"}, {"frequency_cm-1": 213, "symmetry": "Bu", "allowed_in": "infrared", "gruneisen_parameter": 1.56, "slope_cm-1_per_GPa": 3.6, "kinetic_energy_and_motion": "O 49%, Sr 47%"}, {"frequency_cm-1": 221, "symmetry": "Au", "allowed_in": "infrared", "gruneisen_parameter": 2.1, "slope_cm-1_per_GPa": 5.1, "kinetic_energy_and_motion": "O 73%, Sr 18%"}, {"frequency_cm-1": 227, "symmetry": "Au", "allowed_in": "infrared", "gruneisen_parameter": 1.68, "slope_cm-1_per_GPa": 4.2, "kinetic_energy_and_motion": "O 88%; turns SiO₄ groups"}, {"frequency_cm-1": 231, "symmetry": "Bu", "allowed_in": "infrared", "gruneisen_parameter": 1.99, "slope_cm-1_per_GPa": 5.0, "kinetic_energy_and_motion": "O 58%, Sr 32%"}, {"frequency_cm-1": 232, "symmetry": "Bg", "allowed_in": "Raman", "gruneisen_parameter": 1.54, "slope_cm-1_per_GPa": 3.9, "kinetic_energy_and_motion": "O 52%, Sr 29%, Si 19%; shifts SiO₄ groups"}, {"frequency_cm-1": 235, "symmetry": "Ag", "allowed_in": "Raman", "gruneisen_parameter": 2.43, "slope_cm-1_per_GPa": 6.3, "kinetic_energy_and_motion": "O 62%, Si 20%, Sr 19%; shifts SiO₄ groups"}, {"frequency_cm-1": 244, "symmetry": "Bg", "allowed_in": "Raman", "gruneisen_parameter": 0.96, "slope_cm-1_per_GPa": 2.6, "kinetic_energy_and_motion": "O 84%; turns SiO₄ groups"}, {"frequency_cm-1": 249, "symmetry": "Ag", "allowed_in": "Raman", "gruneisen_parameter": 0.9, "slope_cm-1_per_GPa": 2.5, "kinetic_energy_and_motion": "O 82%; turns SiO₄ groups"}, {"frequency_cm-1": 256, "symmetry": "Bg", "allowed_in": "Raman", "gruneisen_parameter": 1.52, "slope_cm-1_per_GPa": 4.3, "kinetic_energy_and_motion": "O 70%, Si 26%; shifts SiO₄ groups"}, {"frequency_cm-1": 258, "symmetry": "Au", "allowed_in": "infrared", "gruneisen_parameter": 1.04, "slope_cm-1_per_GPa": 2.9, "kinetic_energy_and_motion": "O 59%, Si 33%; shifts SiO₄ groups"}, {"frequency_cm-1": 354, "symmetry": "Ag", "allowed_in": "Raman", "gruneisen_parameter": 0.63, "slope_cm-1_per_GPa": 2.5, "kinetic_energy_and_motion": "O 98%; bends SiO₄ groups"}, {"frequency_cm-1": 360, "symmetry": "Bu", "allowed_in": "infrared", "gruneisen_parameter": 0.56, "slope_cm-1_per_GPa": 2.2, "kinetic_energy_and_motion": "O 98%; bends SiO₄ groups"}, {"frequency_cm-1": 362, "symmetry": "Au", "allowed_in": "infrared", "gruneisen_parameter": 0.55, "slope_cm-1_per_GPa": 2.2, "kinetic_energy_and_motion": "O 99%; bends SiO₄ groups"}, {"frequency_cm-1": 370, "symmetry": "Au", "allowed_in": "infrared", "gruneisen_parameter": 0.51, "slope_cm-1_per_GPa": 2.1, "kinetic_energy_and_motion": "O 98%; bends SiO₄ groups"}, {"frequency_cm-1": 379, "symmetry": "Bg", "allowed_in": "Raman", "gruneisen_parameter": 0.52, "slope_cm-1_per_GPa": 2.2, "kinetic_energy_and_motion": "O 98%; bends SiO₄ groups"}, {"frequency_cm-1": 391, "symmetry": "Ag", "allowed_in": "Raman", "gruneisen_parameter": 0.46, "slope_cm-1_per_GPa": 2.0, "kinetic_energy_and_motion": "O 100%; bends SiO₄ groups"}, {"frequency_cm-1": 393, "symmetry": "Bg", "allowed_in": "Raman", "gruneisen_parameter": 0.54, "slope_cm-1_per_GPa": 2.3, "kinetic_energy_and_motion": "O 98%; bends SiO₄ groups"}, {"frequency_cm-1": 406, "symmetry": "Bu", "allowed_in": "infrared", "gruneisen_parameter": 0.66, "slope_cm-1_per_GPa": 2.9, "kinetic_energy_and_motion": "O 98%; bends SiO₄ groups"}, {"frequency_cm-1": 488, "symmetry": "Bu", "allowed_in": "infrared", "gruneisen_parameter": 0.28, "slope_cm-1_per_GPa": 1.5, "kinetic_energy_and_motion": "O 67%, Si 32%; bends SiO₄ groups"}, {"frequency_cm-1": 489, "symmetry": "Au", "allowed_in": "infrared", "gruneisen_parameter": 0.27, "slope_cm-1_per_GPa": 1.4, "kinetic_energy_and_motion": "O 70%, Si 29%; bends SiO₄ groups"}, {"frequency_cm-1": 498, "symmetry": "Bu", "allowed_in": "infrared", "gruneisen_parameter": 0.28, "slope_cm-1_per_GPa": 1.5, "kinetic_energy_and_motion": "O 69%, Si 30%; bends SiO₄ groups"}, {"frequency_cm-1": 498, "symmetry": "Ag", "allowed_in": "Raman", "gruneisen_parameter": 0.28, "slope_cm-1_per_GPa": 1.6, "kinetic_energy_and_motion": "O 75%, Si 25%; bends SiO₄ groups"}, {"frequency_cm-1": 503, "symmetry": "Bg", "allowed_in": "Raman", "gruneisen_parameter": 0.36, "slope_cm-1_per_GPa": 2.0, "kinetic_energy_and_motion": "O 76%, Si 22%; bends SiO₄ groups"}, {"frequency_cm-1": 503, "symmetry": "Au", "allowed_in": "infrared", "gruneisen_parameter": 0.38, "slope_cm-1_per_GPa": 2.1, "kinetic_energy_and_motion": "O 71%, Si 28%; bends SiO₄ groups"}, {"frequency_cm-1": 512, "symmetry": "Bg", "allowed_in": "Raman", "gruneisen_parameter": 0.29, "slope_cm-1_per_GPa": 1.6, "kinetic_energy_and_motion": "O 75%, Si 23%; bends SiO₄ groups"}, {"frequency_cm-1": 513, "symmetry": "Ag", "allowed_in": "Raman", "gruneisen_parameter": 0.26, "slope_cm-1_per_GPa": 1.5, "kinetic_energy_and_motion": "O 76%, Si 24%; bends SiO₄ groups"}, {"frequency_cm-1": 517, "symmetry": "Au", "allowed_in": "infrared", "gruneisen_parameter": 0.37, "slope_cm-1_per_GPa": 2.1, "kinetic_energy_and_motion": "O 78%, Si 21%; bends SiO₄ groups"}, {"frequency_cm-1": 521, "symmetry": "Bu", "allowed_in": "infrared", "gruneisen_parameter": 0.41, "slope_cm-1_per_GPa": 2.3, "kinetic_energy_and_motion": "O 71%, Si 28%; bends SiO₄ groups"}, {"frequency_cm-1": 532, "symmetry": "Ag", "allowed_in": "Raman", "gruneisen_parameter": 0.49, "slope_cm-1_per_GPa": 2.9, "kinetic_energy_and_motion": "O 73%, Si 24%; bends SiO₄ groups"}, {"frequency_cm-1": 543, "symmetry": "Bg", "allowed_in": "Raman", "gruneisen_parameter": 0.51, "slope_cm-1_per_GPa": 3.1, "kinetic_energy_and_motion": "O 78%, Si 19%; bends SiO₄ groups"}, {"frequency_cm-1": 836, "symmetry": "Bu", "allowed_in": "infrared", "gruneisen_parameter": 0.65, "slope_cm-1_per_GPa": 6.0, "kinetic_energy_and_motion": "O 91%; stretches Si–O"}, {"frequency_cm-1": 837, "symmetry": "Au", "allowed_in": "infrared", "gruneisen_parameter": 0.64, "slope_cm-1_per_GPa": 5.8, "kinetic_energy_and_motion": "O 96%; stretches Si–O symmetrically"}, {"frequency_cm-1": 837, "symmetry": "Ag", "allowed_in": "Raman", "gruneisen_parameter": 0.62, "slope_cm-1_per_GPa": 5.7, "kinetic_energy_and_motion": "O 87%; stretches Si–O"}, {"frequency_cm-1": 842, "symmetry": "Bg", "allowed_in": "Raman", "gruneisen_parameter": 0.62, "slope_cm-1_per_GPa": 5.7, "kinetic_energy_and_motion": "O 93%; stretches Si–O"}, {"frequency_cm-1": 861, "symmetry": "Ag", "allowed_in": "Raman", "gruneisen_parameter": 0.68, "slope_cm-1_per_GPa": 6.5, "kinetic_energy_and_motion": "O 66%, Si 34%; stretches Si–O antisymmetrically"}, {"frequency_cm-1": 871, "symmetry": "Bu", "allowed_in": "infrared", "gruneisen_parameter": 0.7, "slope_cm-1_per_GPa": 6.7, "kinetic_energy_and_motion": "O 62%, Si 38%; stretches Si–O antisymmetrically"}, {"frequency_cm-1": 876, "symmetry": "Bg", "allowed_in": "Raman", "gruneisen_parameter": 0.65, "slope_cm-1_per_GPa": 6.2, "kinetic_energy_and_motion": "O 60%, Si 39%; stretches Si–O antisymmetrically"}, {"frequency_cm-1": 892, "symmetry": "Au", "allowed_in": "infrared", "gruneisen_parameter": 0.72, "slope_cm-1_per_GPa": 7.1, "kinetic_energy_and_motion": "O 56%, Si 44%; stretches Si–O antisymmetrically"}, {"frequency_cm-1": 902, "symmetry": "Bu", "allowed_in": "infrared", "gruneisen_parameter": 0.76, "slope_cm-1_per_GPa": 7.5, "kinetic_energy_and_motion": "O 56%, Si 44%; stretches Si–O antisymmetrically"}, {"frequency_cm-1": 903, "symmetry": "Ag", "allowed_in": "Raman", "gruneisen_parameter": 0.77, "slope_cm-1_per_GPa": 7.6, "kinetic_energy_and_motion": "O 57%, Si 43%; stretches Si–O antisymmetrically"}, {"frequency_cm-1": 908, "symmetry": "Bg", "allowed_in": "Raman", "gruneisen_parameter": 0.71, "slope_cm-1_per_GPa": 7.1, "kinetic_energy_and_motion": "O 56%, Si 44%; stretches Si–O antisymmetrically"}, {"frequency_cm-1": 942, "symmetry": "Au", "allowed_in": "infrared", "gruneisen_parameter": 0.61, "slope_cm-1_per_GPa": 6.3, "kinetic_energy_and_motion": "O 60%, Si 40%; stretches Si–O antisymmetrically"}, {"frequency_cm-1": 951, "symmetry": "Au", "allowed_in": "infrared", "gruneisen_parameter": 0.6, "slope_cm-1_per_GPa": 6.2, "kinetic_energy_and_motion": "O 57%, Si 42%; stretches Si–O antisymmetrically"}, {"frequency_cm-1": 952, "symmetry": "Ag", "allowed_in": "Raman", "gruneisen_parameter": 0.52, "slope_cm-1_per_GPa": 5.5, "kinetic_energy_and_motion": "O 55%, Si 45%; stretches Si–O antisymmetrically"}, {"frequency_cm-1": 964, "symmetry": "Bu", "allowed_in": "infrared", "gruneisen_parameter": 0.5, "slope_cm-1_per_GPa": 5.3, "kinetic_energy_and_motion": "O 58%, Si 42%; stretches Si–O antisymmetrically"}, {"frequency_cm-1": 969, "symmetry": "Bg", "allowed_in": "Raman", "gruneisen_parameter": 0.55, "slope_cm-1_per_GPa": 5.8, "kinetic_energy_and_motion": "O 54%, Si 46%; stretches Si–O antisymmetrically"}], "bulk_modulus_GPa": 91, "percent_change_of_axes_for_1_percent_of_volume": {"a": 0.4, "b": 0.26, "c": 0.3}}, "structure": {"cell": {"a": 5.672, "b": 7.089, "c": 11.007, "beta": 117.84}, "sites": [["Sr", "4e", 0.0296, 0.0004, 0.3026], ["Sr", "4e", 0.3135, 0.1579, 0.0767], ["Si", "4e", 0.3394, 0.7212, 0.0812], ["O", "4e", 0.155, 0.6773, 0.6411], ["O", "4e", 0.2428, 0.6817, 0.4291], ["O", "4e", 0.2908, 0.0042, 0.5699], ["O", "4e", 0.3459, 0.2307, 0.8222]], "relaxed_in": "r²SCAN", "starting_structure": "a calculated one from the Materials Project"}, "ground_state": {"method": "r²SCAN", "program": "dft", "energy_above_hull_meV_per_atom": 0, "magnetic_order": "none"}, "notes_on_the_results": {"notes": ["A separate calculation of its harmonic spectrum, by frozen waves, found no imaginary mode at its own wavevectors."]}, "run_times": {"this_property": ["r²SCAN relaxation in a fixed cell, 9 runs (28 atoms, 96 k-points): from 13 s (1 step) to 30 s (4 steps) on 16 vCPUs (AMD EPYC), summing to 3.4 min.", "r²SCAN DFPT Γ-point phonons with their ground state, 3 runs (28 atoms, 24 k-points): 50 to 53 s each on 16 vCPUs (AMD EPYC), summing to 2.6 min.", "Together these used 96 vCPU-minutes."]}}